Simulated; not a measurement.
{"material": "amorphous Hf₄₀Ta₃₀Zr₃₀ oxide", "family": "optical oxide films and glasses", "design": {"base": "Hf", "second": "Ta", "second_percent": 30, "third": "Zr", "third_percent": 30, "fourth": null, "fourth_percent": 0}, "nominal_atomic_percent": {"Hf": 12.7, "O": 68.25, "Ta": 9.52, "Zr": 9.52}, "method": "One cell of this glass, which learned potentials quenched from the melt and DFT then relaxed. One cell's values scatter about the glass's. Springs kept the hot anions from pairing. So fast a quench leaves more disorder than a real glass has, and the composition may really crystallise or unmix. VASP then calculated the cells in r²SCAN+rVV10 at one k-point, without spin. A cell counts as relaxed if no force is over 0.15 eV/Å. A learned potential proposes how the ions follow a strain or a field, and directions in which it slides are pinned. That can leave one cell's modulus a fifth too high. The moduli are Voigt's averages, an upper bound. Neighbours are counted within 1.32 times the cation's usual distance to its three nearest anions, and their means are over the cations. The mean bond length averages each kind of bond's median. The formation energy is from the elements' crystals and molecules, whose runs had their own cutoff and k-meshes, with no correction. The electrons' responses are plain r²SCAN's. The spectrum is of independent electrons on a finer mesh, with the empty bands raised by HSE06's shift. Tauc's line is fitted where α is 30,000 to 200,000 per cm, and no gap is given where it ends well below the cells' lowest transitions. The index is at 633 nm, from ε∞ in a finite field, with that spectrum's dispersion.", "check_against_measurements": {"summary": "Against measurements on dense films and bulk glasses of oxides and oxynitrides, this method's mean error, and its root-mean-square error in a change, were: density 1% low and 5% (45 cases); Young's modulus 18% low and 21% (29 cases); index 1% high and 3% (34 cases); dielectric constant κ 3% low and 37% (76 cases); Tauc gap 13% low and 23% (31 cases, and 1 with no value). Over amorphous materials of all sorts, they were 1% high and 2% for 50 bond lengths, and 1% high and 13% for 53 coordination numbers. No formation energy or thermal conductivity was compared.", "properties": {"density": {"bar": "met", "least_change_taken_as_resolved": "12%"}, "Young's modulus": {"bar": "missed, with an error in a change of 21% (23% among films), against a bar of 11% and 64% for predicting no change", "least_change_taken_as_resolved": "26%"}, "refractive index": {"bar": "missed, with an error in a change of 4.1% among films, against a bar of 3.5% and 19% for predicting no change", "least_change_taken_as_resolved": "7%"}, "dielectric constant κ": {"bar": "missed, with an error in a change of 37% (45% among films), against a bar of 15% and 90% for predicting no change", "least_change_taken_as_resolved": "57%"}, "Tauc gap": {"bar": "missed, with an error in a change of 23%, against a bar of 9% and 39% for predicting no change", "least_change_taken_as_resolved": "26%"}, "mean bond length": {"bar": "missed, with an error in a change of 2.7% among films, against a bar of 2% and 22% for predicting no change", "least_change_taken_as_resolved": "4%"}, "mean coordination number": {"bar": "missed, with an error in a change of 13% (15% among films), against a bar of 10% and 69% for predicting no change", "least_change_taken_as_resolved": "17%"}}}, "known_limit": "In the comparison with measurements, five of nine films with much La or Zr had a calculated κ of 1.6 to 1.8 times the measured one, though two of LaLuO₃ had a third too little. So a rise in κ that comes from adding either may not be real.", "atoms_in_the_cell": {"Hf": 13, "O": 71, "Ta": 10, "Zr": 10}, "density_g_per_cm3": 7.998, "youngs_modulus_gpa": 165.992, "mean_coordination": 6.333, "mean_bond_length_angstrom": 2.086, "formation_energy_ev_per_atom": -3.493, "static_dielectric_constant": 22.046, "refractive_index": 2.168, "tauc_gap_ev": 4.786, "bulk_modulus_gpa": 137.597, "shear_modulus_gpa": 63.895, "electronic_dielectric_constant": 4.531, "hse06_gap_between_levels_at_gamma_ev": 4.961, "failures": [], "structure_from_the_learned_potential": {"cubic_cell_side_angstrom": 10.888, "positions_angstrom": {"Hf": [[0.474, 2.566, 7.142], [7.885, 10.282, 3.824], [6.921, 0.11, 9.824], [6.45, 2.53, 3.423], [2.639, 7.551, 1.641], [1.745, 5.892, 6.735], [0.916, 3.671, 10.711], [4.441, 3.736, 6.273], [6.082, 3.135, 9.085], [5.354, 5.559, 1.312], [7.743, 7.242, 2.303], [2.876, 1.197, 8.452], [3.138, 0.782, 5.182]], "O": [[7.153, 10.75, 5.769], [8.215, 9.338, 9.902], [3.353, 4.848, 7.708], [3.136, 9.035, 9.388], [8.471, 10.512, 1.974], [1.199, 7.399, 0.267], [5.049, 6.976, 8.707], [3.886, 6.103, 2.533], [1.41, 9.312, 2.406], [2.065, 6.708, 8.651], [9.427, 6.054, 3.369], [9.22, 3.095, 7.342], [6.22, 7.344, 0.801], [1.36, 6.831, 3.152], [8.772, 0.86, 10.51], [10.813, 8.328, 5.155], [0.016, 0.632, 1.875], [2.979, 5.012, 5.357], [5.41, 5.38, 5.442], [6.478, 2.798, 5.488], [8.039, 3.796, 9.676], [0.379, 4.578, 7.391], [5.19, 4.62, 10.282], [9.253, 9.91, 7.445], [1.761, 10.192, 5.139], [3.534, 8.424, 3.483], [6.594, 5.721, 2.836], [10.133, 2.893, 0.59], [3.399, 0.715, 2.589], [2.434, 7.469, 5.605], [0.222, 5.663, 5.156], [3.831, 0.09, 7.01], [8.164, 5.722, 6.076], [1.052, 0.604, 7.597], [6.072, 4.458, 7.603], [1.474, 1.627, 3.982], [0.732, 10.015, 10.57], [9.938, 10.493, 4.28], [2.471, 2.431, 6.476], [0.887, 8.942, 7.678], [9.546, 8.127, 1.371], [7.895, 6.46, 8.651], [3.874, 6.877, 0.102], [6.489, 8.884, 2.996], [8.352, 1.601, 4.08], [10.354, 3.32, 3.521], [7.023, 1.449, 8.118], [2.021, 4.16, 3.135], [6.44, 1.917, 10.686], [5.855, 10.149, 0.43], [3.078, 0.677, 10.309], [4.79, 3.442, 2.146], [2.57, 4.733, 10.574], [4.166, 2.493, 4.459], [10.455, 5.121, 9.79], [6.211, 0.665, 3.005], [0.271, 5.205, 1.368], [2.009, 2.368, 1.135], [4.643, 10.417, 4.719], [7.223, 8.349, 7.142], [10.281, 1.422, 5.823], [7.605, 3.166, 1.919], [5.687, 9.826, 8.68], [1.255, 2.593, 9.07], [5.114, 7.858, 5.919], [10.209, 7.806, 9.648], [8.354, 8.151, 4.306], [8.499, 5.94, 0.779], [4.412, 2.51, 8.164], [3.579, 9.304, 1.048], [9.936, 7.022, 7.197]], "Ta": [[10.163, 6.532, 0.29], [8.345, 2.659, 0.278], [9.422, 6.846, 5.185], [1.39, 8.468, 9.359], [3.114, 2.728, 2.683], [10.513, 1.36, 3.611], [3.714, 5.657, 9.4], [8.754, 8.275, 8.311], [1.549, 8.555, 4.159], [0.275, 5.009, 3.309]], "Zr": [[7.99, 1.752, 6.288], [4.961, 8.616, 10.289], [2.015, 0.139, 1.014], [9.67, 10.026, 0.558], [6.324, 6.451, 7.04], [10.866, 10.248, 6.349], [4.055, 6.609, 4.572], [5.541, 9.74, 6.549], [4.893, 9.997, 2.588], [9.256, 5.012, 8.082]]}}, "structure_relaxed_by_dft": {"cubic_cell_side_angstrom": 10.865, "positions_angstrom": {"Hf": [[0.483, 2.56, 7.132], [7.865, 10.265, 3.823], [6.914, 0.114, 9.803], [6.427, 2.545, 3.441], [2.635, 7.529, 1.631], [1.738, 5.894, 6.722], [0.919, 3.663, 10.695], [4.422, 3.712, 6.269], [6.065, 3.129, 9.075], [5.341, 5.532, 1.302], [7.722, 7.227, 2.29], [2.871, 1.188, 8.444], [3.135, 0.777, 5.172]], "O": [[7.131, 10.72, 5.753], [8.199, 9.308, 9.881], [3.328, 4.827, 7.693], [3.132, 9.017, 9.357], [8.462, 10.563, 1.978], [1.195, 7.382, 0.256], [5.037, 6.948, 8.686], [3.87, 6.08, 2.515], [1.408, 9.28, 2.375], [2.061, 6.685, 8.641], [9.397, 6.059, 3.358], [9.217, 3.065, 7.342], [6.214, 7.323, 0.786], [1.351, 6.814, 3.138], [8.772, 0.863, 10.464], [10.788, 8.312, 5.14], [0.045, 0.622, 1.873], [2.957, 4.993, 5.347], [5.396, 5.338, 5.42], [6.45, 2.778, 5.513], [8.029, 3.792, 9.655], [0.388, 4.565, 7.368], [5.18, 4.602, 10.26], [9.212, 9.91, 7.422], [1.746, 10.185, 5.114], [3.52, 8.401, 3.468], [6.562, 5.724, 2.847], [10.12, 2.878, 0.611], [3.387, 0.702, 2.589], [2.425, 7.459, 5.585], [0.209, 5.66, 5.148], [3.819, 0.084, 6.994], [8.138, 5.69, 6.062], [1.047, 0.601, 7.588], [6.063, 4.446, 7.597], [1.493, 1.657, 3.964], [0.739, 9.997, 10.527], [9.912, 10.471, 4.266], [2.474, 2.422, 6.46], [0.877, 8.914, 7.646], [9.51, 8.122, 1.353], [7.876, 6.449, 8.637], [3.867, 6.865, 0.097], [6.494, 8.878, 2.965], [8.331, 1.612, 4.093], [10.322, 3.32, 3.51], [7.001, 1.441, 8.108], [2.011, 4.159, 3.123], [6.434, 1.914, 10.676], [5.857, 10.127, 0.434], [3.115, 0.681, 10.296], [4.787, 3.446, 2.149], [2.574, 4.722, 10.595], [4.175, 2.481, 4.448], [10.444, 5.101, 9.766], [6.189, 0.679, 3.017], [0.266, 5.197, 1.362], [2.011, 2.355, 1.125], [4.63, 10.379, 4.709], [7.202, 8.328, 7.114], [10.294, 1.425, 5.783], [7.579, 3.181, 1.927], [5.684, 9.806, 8.666], [1.27, 2.588, 9.057], [5.098, 7.819, 5.893], [10.191, 7.772, 9.606], [8.326, 8.153, 4.297], [8.474, 5.906, 0.782], [4.4, 2.498, 8.152], [3.577, 9.285, 1.041], [9.91, 7.004, 7.176]], "Ta": [[10.137, 6.522, 0.286], [8.325, 2.66, 0.291], [9.392, 6.84, 5.18], [1.382, 8.451, 9.342], [3.098, 2.72, 2.678], [10.492, 1.373, 3.613], [3.693, 5.648, 9.379], [8.725, 8.262, 8.299], [1.547, 8.546, 4.14], [0.272, 5.017, 3.3]], "Zr": [[7.973, 1.735, 6.285], [4.963, 8.598, 10.267], [2.028, 0.129, 1.006], [9.661, 10.047, 0.58], [6.311, 6.421, 7.016], [10.836, 10.222, 6.339], [4.05, 6.573, 4.552], [5.52, 9.707, 6.532], [4.889, 9.986, 2.576], [9.237, 4.989, 8.072]]}}, "run_times": ["melt and quench on the learned potential PET-MAD-S 1.6 (with VASP's single points, to correct its pressure), 6 runs (97 to 104 atoms): 7,730 to 11,107 s each on 4 vCPUs (AMD EPYC).", "r²SCAN+rVV10 relaxation in VASP, 6 runs (97 to 104 atoms): 502 to 1,584 s each on 16 vCPUs (AMD EPYC, Intel Xeon).", "r²SCAN response to a field in VASP, 4 runs (101 to 104 atoms): 1,730 to 3,017 s each on 16 vCPUs (AMD EPYC, Intel Xeon).", "r²SCAN+rVV10 force constants in VASP, 4 runs (101 to 104 atoms): 841 to 1,089 s each on 16 vCPUs (AMD EPYC).", "r²SCAN+rVV10 elastic constants in VASP, 6 runs (97 to 104 atoms): 1,134 to 2,116 s each on 16 vCPUs (AMD EPYC).", "HSE06 levels in VASP, 4 runs (101 to 104 atoms): 300 to 462 s each on 16 vCPUs (AMD EPYC).", "r²SCAN optical spectrum in VASP, 4 runs (101 to 104 atoms): 857 to 1,248 s each on 16 vCPUs (AMD EPYC)."]}